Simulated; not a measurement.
{"material": "amorphous SiO₂/largely crystalline HfO₂ with an oxide layer of 50% Dy and 50% Gd, at 3.6×10¹⁴ cations/cm²", "family": "thinner and thicker dipole layers between amorphous silica and largely crystalline hafnia", "design": {"dopant": "Dy", "codopant": "Gd", "share": 50, "cations": 4}, "added_cations_1e14_per_cm2": {"Dy": 1.81, "Gd": 1.81}, "method": "Learned potentials made this structure. NEP89 quenched the two films, and PET-MAD relaxed them, and then, with every mass set to 25 u, melted the middle of the stack at 5000 K, held it at 3200 K for 4.5 ps, cooled it to 1400 K in 9 ps and then to 100 K, and relaxed it. r²SCAN in VASP at 420 eV (PAW, Γ point, dipole correction) then relaxed it for up to 12 steps, towards 0.12 eV/Å. Atoms tagged 0 stayed where the potentials put them, and those tagged 2 moved as one body. A threshold shift is the vacuum step of a blank, which is the same stack with a layer of HfO₂, less this stack's. The learned potential is poor for open 4f shells, so it melted Y in place of Dy, and only the DFT relaxation tells the two apart. There Dy is trivalent, with its 4f electrons held in the core, so their levels are left out of the gap. The learned potential is poor for open 4f shells, so it melted Y in place of Gd, and only the DFT relaxation tells the two apart. There Gd is trivalent, with its 4f electrons held in the core, so their levels are left out of the gap. Our DFT code has no PAW file of Eu, Gd or Yb with 4f in the core, so VASP calculated these cells. The undoped ones are our DFT code's. The blank's layer has as many cations as this one. What HSE06 adds to the blank is taken from a blank with eight. No cell was tested for whether bonds still join the silica to the hafnia.", "check_against_measurements": "At this dose the method failed its check. With La, Al and Y, mean shifts from the blank were 0.165 V off, where predicting no shift gives 0.166, though the three came out in the measured order. From the stack with no layer, which wasn't the check's zero, they were 0.05 V off. The measured values were interpolated or scaled from other doses, and the other elements and quantities are unchecked at this one. Measured with Dy alone, in other stacks: about −0.25 V from a 1 nm cap, of which an unknown share reached the interface (Van Elshocht et al., Journal of Vacuum Science and Technology B 27, 209, 2009). Measured with Gd alone, in other stacks: about −0.35 V from a cap of unknown dose, though +0.11 V without the gate's silicon overlayer (Caraveo-Frescas et al., Applied Physics Letters, 2012).", "limits": "There is no silicon channel, gate metal or fixed charge, and the layer was put at the interface by hand. The potentials have no explicit long-range electrostatics. PET-MAD's energies favour large dipoles more than r²SCAN's do, so it probably exaggerates differences between layers. The slab's free faces can set its gap. The melt's height is fixed by an assumed volume for each oxide, which the added thickness mostly repeats.", "note": "This is one small glass. Its step scatters from glass to glass by 0.6 to 1.2 V, depending on the layer, so only the mean of many is a prediction. A state's shares are of its weight inside VASP's PAW spheres, and another division would give other shares.", "caution": "Some of these results are doubtful; see the notes after them.", "zero_of_the_shifts": "The blank only adds HfO₂ to HfO₂, which should shift nothing, yet its vacuum step lies 0.21 ± 0.05 V from that of the stack with no layer, for an unknown cause. So the zero of these shifts is unsure by about that much, and those from the blank were mostly more negative than the measured ones.", "threshold_shift_of_all_cells_V": {"mean": -0.305, "standard_error": 0.072, "cells": 127, "mean_from_the_stack_with_no_layer": -0.09}, "r2SCAN": {"vacuum_step_hafnia_less_silica_eV": -1.66, "slab_gap_eV": 3.962, "highest_filled_state_shares": {"O": 0.92, "Si": 0.0, "Hf": 0.08, "Gd": 0.0, "Dy": 0.0}, "lowest_empty_state_shares": {"O": 0.13, "Si": 0.0, "Hf": 0.86, "Gd": 0.0, "Dy": 0.01}, "threshold_shift_V": 0.117, "largest_force_left_eV_per_angstrom": 0.093, "dopants": {"Dy": {"effective_coordination_number": 5.82, "oxygen_bond_angstrom": 2.294, "share_of_its_oxygens_on_Si": 0.33, "share_of_its_oxygens_on_Hf": 0.83}, "Gd": {"effective_coordination_number": 4.04, "oxygen_bond_angstrom": 2.25, "share_of_its_oxygens_on_Si": 0.67, "share_of_its_oxygens_on_Hf": 0.56}}, "Si_O_Si_bridges": 42, "oxygens_on_one_Si": 12, "O_O_bonds": 0}, "structure_from_the_learned_potentials": {"cell_angstrom": [10.5, 10.5, 28.0], "elements": "O Si Si Si O O O Si O O O O O O O Si O O Si Si O O Si O O Si O O Si O Si O Si O Si O O O Si O O O O O Si Si O O O Si O O O O Si O O Si O O O O O Si O Si O Si Si Si O O O O O Hf O Hf O O Hf Hf Hf Hf Hf O O O Hf O O O O Hf O Hf O O O O O O O O O O O O O Hf O Hf Hf O Hf Hf O O O O Hf Hf O O O Hf O O Hf O Hf Hf Hf O O O Hf O O O O Hf O O O O O Gd O Dy Gd O Dy O", "tags": "1110101001101010110001001000111010000111111011110110101010000101001110101111211111112121212222212212122212221221222111112111222111222211221221211111111111", "positions_angstrom": [[1.967, 9.406, 13.597], [6.347, 9.644, 10.428], [3.124, 5.815, 13.473], [6.634, 8.382, 7.512], [5.82, 1.611, 12.698], [3.826, 2.789, 8.826], [7.735, 10.308, 10.908], [9.465, 2.589, 8.279], [0.504, 2.255, 7.815], [6.495, 6.925, 13.628], [1.822, 5.205, 12.647], [0.215, 10.23, 7.773], [5.827, 8.567, 11.582], [9.564, 5.928, 6.092], [5.195, 0.306, 10.45], [0.152, 10.073, 6.137], [1.908, 4.136, 10.173], [6.536, 3.541, 11.14], [8.408, 1.641, 5.842], [4.251, 2.934, 7.287], [5.741, 6.997, 7.513], [9.929, 8.462, 17.261], [5.97, 5.375, 7.434], [7.142, 5.053, 6.371], [6.47, 6.15, 11.131], [5.689, 0.572, 6.105], [8.088, 7.968, 6.968], [10.138, 7.206, 8.402], [9.622, 2.164, 11.446], [0.132, 3.388, 11.868], [5.961, 4.826, 10.386], [8.391, 1.663, 7.477], [3.413, 3.579, 10.15], [6.766, 9.087, 8.954], [2.854, 0.858, 6.15], [1.548, 0.157, 5.478], [4.211, 0.313, 5.435], [1.414, 0.867, 9.961], [0.214, 7.436, 9.94], [6.611, 3.872, 13.822], [4.349, 4.877, 10.361], [8.327, 7.326, 15.416], [1.754, 1.894, 14.61], [4.683, 4.481, 6.987], [1.861, 8.334, 14.802], [9.829, 7.493, 15.925], [4.164, 6.604, 12.491], [9.278, 2.339, 9.875], [3.076, 2.492, 6.225], [6.851, 2.869, 12.584], [1.683, 8.048, 10.118], [6.43, 4.784, 8.87], [9.87, 8.628, 10.821], [9.149, 4.119, 7.883], [5.705, 7.056, 12.221], [2.651, 0.53, 7.76], [3.49, 0.369, 12.478], [9.586, 7.378, 6.869], [9.504, 0.503, 5.444], [8.792, 3.213, 5.444], [6.974, 1.133, 5.254], [3.787, 2.547, 11.319], [6.045, 9.573, 6.599], [4.609, 1.212, 11.688], [5.433, 1.809, 7.141], [8.686, 4.574, 6.389], [10.072, 0.574, 11.779], [9.025, 9.746, 11.706], [0.948, 4.723, 11.34], [1.196, 0.878, 8.394], [8.366, 2.333, 12.451], [10.424, 8.464, 5.972], [6.476, 2.446, 17.059], [7.212, 0.084, 18.208], [1.172, 7.828, 19.123], [7.673, 5.411, 14.709], [10.083, 1.268, 20.931], [3.048, 4.976, 18.668], [4.608, 2.318, 19.132], [8.307, 2.582, 19.037], [3.057, 0.418, 14.532], [10.217, 3.351, 18.602], [0.045, 9.678, 18.756], [6.653, 8.722, 18.564], [6.583, 5.047, 22.319], [3.668, 4.633, 14.4], [4.834, 8.999, 22.684], [6.87, 4.9, 16.439], [4.834, 7.631, 21.214], [8.712, 5.027, 18.602], [3.078, 3.796, 20.734], [6.583, 6.515, 20.925], [10.086, 3.796, 20.737], [10.082, 5.045, 22.322], [3.081, 1.267, 20.928], [5.644, 0.346, 16.572], [4.83, 3.75, 22.684], [1.335, 8.996, 22.685], [10.402, 6.11, 16.56], [10.082, 6.515, 20.929], [4.354, 10.252, 18.047], [1.335, 3.749, 22.696], [1.332, 0.938, 22.746], [8.333, 0.942, 22.745], [1.882, 10.278, 18.524], [8.329, 6.194, 22.743], [6.59, 3.794, 20.736], [4.834, 0.94, 22.738], [9.801, 3.019, 16.66], [4.833, 2.381, 21.213], [6.59, 9.044, 20.73], [8.325, 1.448, 17.099], [1.332, 7.63, 21.211], [1.332, 6.192, 22.743], [8.333, 7.632, 21.211], [10.066, 6.505, 18.505], [6.178, 8.765, 16.654], [8.36, 7.732, 19.107], [3.007, 6.652, 17.691], [9.948, 0.839, 18.037], [10.083, 10.292, 22.317], [3.122, 1.554, 18.207], [1.413, 2.388, 19.133], [4.88, 7.87, 19.126], [3.084, 6.516, 20.929], [6.585, 10.296, 22.315], [10.085, 9.045, 20.73], [9.414, 4.724, 14.322], [6.883, 4.07, 18.396], [0.915, 5.033, 18.813], [1.332, 2.383, 21.22], [8.335, 2.385, 21.218], [3.082, 10.292, 22.315], [8.338, 3.75, 22.695], [3.961, 1.563, 16.242], [5.038, 4.805, 18.302], [3.082, 5.045, 22.32], [6.586, 1.267, 20.926], [5.021, 10.226, 14.759], [4.834, 6.192, 22.746], [8.336, 8.999, 22.687], [3.132, 8.573, 18.259], [3.082, 9.044, 20.728], [2.542, 9.165, 16.038], [0.088, 5.963, 10.721], [2.807, 3.628, 17.232], [2.552, 6.924, 14.506], [1.688, 9.821, 11.355], [7.587, 0.428, 15.596], [4.76, 3.787, 16.049], [0.684, 3.746, 15.075], [0.273, 8.095, 14.813], [7.022, 9.003, 14.512], [8.611, 9.223, 13.122]]}, "structure_after_r2SCAN": {"cell_angstrom": [10.5, 10.5, 28.0], "elements": "O Si Si Si O O O Si O O O O O O O Si O O Si Si O O Si O O Si O O Si O Si O Si O Si O O O Si O O O O O Si Si O O O Si O O O O Si O O Si O O O O O Si O Si O Si Si Si O O O O O Hf O Hf O O Hf Hf Hf Hf Hf O O O Hf O O O O Hf O Hf O O O O O O O O O O O O O Hf O Hf Hf O Hf Hf O O O O Hf Hf O O O Hf O O Hf O Hf Hf Hf O O O Hf O O O O Hf O O O O O Gd O Dy Gd O Dy O", "tags": "1110101001101010110001001000111010000111111011110110101010000101001110101111211111112121212222212212122212221221222111112111222111222211221221211111111111", "positions_angstrom": [[1.973, 9.332, 13.576], [6.342, 9.656, 10.413], [3.139, 5.783, 13.397], [6.634, 8.382, 7.512], [5.818, 1.56, 12.655], [3.826, 2.789, 8.826], [7.733, 10.302, 10.903], [9.465, 2.589, 8.279], [0.504, 2.255, 7.815], [6.414, 6.876, 13.579], [1.79, 5.204, 12.632], [0.215, 10.23, 7.773], [5.825, 8.59, 11.585], [9.564, 5.928, 6.092], [5.176, 0.302, 10.414], [0.152, 10.073, 6.137], [1.888, 4.114, 10.176], [6.535, 3.546, 11.139], [8.408, 1.641, 5.842], [4.251, 2.934, 7.287], [5.741, 6.997, 7.513], [9.895, 8.36, 17.107], [5.97, 5.375, 7.434], [7.142, 5.053, 6.371], [6.441, 6.174, 11.071], [5.689, 0.572, 6.105], [8.088, 7.968, 6.968], [10.138, 7.206, 8.402], [9.613, 2.146, 11.444], [0.118, 3.372, 11.884], [5.945, 4.818, 10.377], [8.391, 1.663, 7.477], [3.395, 3.563, 10.15], [6.766, 9.087, 8.954], [2.854, 0.858, 6.15], [1.548, 0.157, 5.478], [4.211, 0.313, 5.435], [1.41, 0.878, 9.96], [0.207, 7.405, 9.93], [6.56, 3.807, 13.814], [4.333, 4.859, 10.364], [8.274, 7.279, 15.29], [1.684, 1.822, 14.516], [4.683, 4.481, 6.987], [1.864, 8.237, 14.759], [9.786, 7.385, 15.783], [4.107, 6.634, 12.386], [9.278, 2.338, 9.874], [3.076, 2.492, 6.225], [6.832, 2.832, 12.564], [1.688, 7.987, 10.098], [6.43, 4.784, 8.87], [9.879, 8.621, 10.798], [9.149, 4.119, 7.883], [5.658, 7.06, 12.162], [2.651, 0.53, 7.76], [3.466, 0.347, 12.448], [9.586, 7.378, 6.869], [9.504, 0.503, 5.444], [8.792, 3.213, 5.444], [6.974, 1.133, 5.254], [3.777, 2.536, 11.319], [6.045, 9.573, 6.599], [4.586, 1.19, 11.663], [5.433, 1.809, 7.141], [8.686, 4.574, 6.389], [10.06, 0.558, 11.77], [9.022, 9.727, 11.693], [0.918, 4.707, 11.331], [1.196, 0.878, 8.394], [8.35, 2.304, 12.442], [10.424, 8.464, 5.972], [6.416, 2.39, 16.943], [7.108, 0.021, 18.088], [1.073, 7.744, 19.003], [7.578, 5.386, 14.643], [9.993, 1.183, 20.785], [2.951, 4.87, 18.54], [4.495, 2.225, 18.997], [8.226, 2.509, 18.91], [3.003, 0.377, 14.472], [10.128, 3.286, 18.486], [-0.044, 9.575, 18.613], [6.564, 8.657, 18.44], [6.493, 4.962, 22.174], [3.753, 4.58, 14.239], [4.744, 8.914, 22.538], [6.786, 4.868, 16.371], [4.744, 7.546, 21.068], [8.623, 4.959, 18.5], [2.988, 3.712, 20.588], [6.492, 6.43, 20.779], [9.996, 3.712, 20.591], [9.992, 4.961, 22.177], [2.99, 1.183, 20.783], [5.571, 0.282, 16.489], [4.74, 3.665, 22.539], [1.245, 8.911, 22.54], [10.302, 5.984, 16.441], [9.992, 6.431, 20.784], [4.268, 10.161, 17.937], [1.245, 3.664, 22.551], [1.242, 0.854, 22.6], [8.242, 0.857, 22.599], [1.783, 10.196, 18.419], [8.239, 6.109, 22.598], [6.5, 3.71, 20.591], [4.744, 0.855, 22.592], [9.71, 2.932, 16.551], [4.743, 2.296, 21.067], [6.5, 8.959, 20.585], [8.251, 1.374, 16.991], [1.242, 7.546, 21.065], [1.241, 6.107, 22.598], [8.243, 7.548, 21.066], [9.979, 6.415, 18.378], [6.122, 8.7, 16.537], [8.292, 7.689, 18.969], [2.907, 6.565, 17.614], [9.848, 0.737, 17.935], [9.993, 10.208, 22.171], [3.019, 1.446, 18.091], [1.326, 2.323, 18.994], [4.803, 7.795, 19.0], [2.994, 6.432, 20.783], [6.495, 10.211, 22.17], [9.995, 8.96, 20.584], [9.296, 4.701, 14.2], [6.799, 4.0, 18.273], [0.82, 4.955, 18.689], [1.242, 2.298, 21.074], [8.245, 2.3, 21.072], [2.992, 10.207, 22.17], [8.248, 3.666, 22.549], [3.887, 1.488, 16.156], [4.941, 4.697, 18.19], [2.992, 4.96, 22.175], [6.496, 1.182, 20.78], [4.955, 10.172, 14.681], [4.744, 6.108, 22.601], [8.246, 8.914, 22.541], [3.042, 8.486, 18.158], [2.992, 8.959, 20.583], [2.473, 9.064, 16.027], [0.053, 5.94, 10.714], [2.708, 3.578, 17.068], [2.628, 6.863, 14.487], [1.664, 9.772, 11.326], [7.508, 0.36, 15.501], [4.697, 3.717, 15.954], [0.596, 3.72, 14.969], [0.291, 7.911, 14.686], [6.951, 8.972, 14.42], [8.629, 9.179, 13.106]]}, "notes_on_the_results": {"known_limit": "Where our DFT code holds a lanthanide's 4f shell in the core, it uses pslibrary's PAW files with an added f projector. That projector was set by agreement with VASP, so a repeat in VASP isn't wholly independent. "}, "run_times": ["melt and quench of 2 cells with the learned potential PET-MAD, 64 runs (154 atoms): 1,922 to 4,210 s each on 4 vCPUs (AMD EPYC, Intel Xeon).", "r²SCAN relaxation in VASP, 128 runs (154 atoms): 624 to 10,352 s each on 16 vCPUs (AMD EPYC, Intel Xeon).", "HSE06 single point in VASP, 4 runs (154 atoms): 999 to 1,909 s each on 16 vCPUs (AMD EPYC, Intel Xeon)."]}